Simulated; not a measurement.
{"formula": "MgTi2O2(PO4)2", "space_group": "P2_1/c", "property": "point defect", "of": {"defect": "interstitial Ti"}, "method": {"name": "r²SCAN supercell at one k-point, searched from several starting structures in PBEsol, relaxed in VASP, given its energies by single points in our DFT code, corrected for its size, and set against HSE06's band edges", "program": "VASP 6.6.1 for the supercells' structures, with our DFT code for their energies, our DFT code for the band edges and the permittivity, and pydefect 0.10.1 for the correction", "known_error": "This sort of defect wasn't checked systematically, but donors' levels deeper than 0.1 eV were 0.4 eV from measured ones on average, and anion vacancies' 0.6 eV; formation energies were 0.5 eV off for Schottky and Frenkel pairs, nearly all in halides, and a like calculation of neutral oxygen vacancies was 0.8 eV off. All those tests but the oxygen vacancies' had VASP's energies for the supercells, and not our DFT code's. The cells weren't relaxed again in our DFT code, which would usually change the energies only slightly. A capture's relaxation and emission peak are more sensitive to that."}, "notes": ["Charges from +4 to 0 were calculated, in a supercell of 90 atoms whose images lie 10.4 Å apart. There, at one mean-value k-point, away from Γ, VASP relaxed eleven defect structures with PBEsol, and then, with r²SCAN, the best at each charge that the defect held. A relaxation stops, often at its first step in the second functional, once it is predicted to gain under 4 meV more in the first or 8 meV in the second, and that gain is counted. One that runs out of steps may have up to 50 meV left. The size correction (after Kumagai and Oba) uses a static permittivity of 8.9 to 14.2 by axis.", "Where Ti has a partly filled d or f shell, its levels are less sure, since r²SCAN misplaces such a shell.", "The remaining notes are on the crystal's structure and ground state.", "In a wide-gap oxide of Ti, V, Nb, Ta, Mo or W, the gap in r²SCAN is typically 0 to 15% below the measured edge of absorption, by our tests."], "caution": "Some of these results are doubtful; see the notes after them.", "values": {"host_band_gap_eV": 5.07, "stable_charges": [4, 3, 2, 1], "further_charges_may_be_stable": true, "transition_levels": [{"charges": "+4/+3", "above_valence_band_eV": 2.01, "below_conduction_band_eV": 3.05}, {"charges": "+3/+2", "above_valence_band_eV": 2.5, "below_conduction_band_eV": 2.57}, {"charges": "+2/+1", "above_valence_band_eV": null, "below_conduction_band_eV": null}], "formation_energy_with_fermi_level_at_valence_band_top_eV": {"+4": -10.76, "+3": -8.75, "+2": -6.25, "+1": null}, "formation_energy_with_fermi_level_in_mid_gap_eV": -1.19, "growth_for_these_energies": {"favours_the_defect": "most", "chemical_potentials_from_elements_at_0_K_eV": {"Ti": -3.03}, "in_equilibrium_with": ["elemental P", "solid TiO₂ from the Materials Project", "solid Mg₃(PO₄)₂ from the Materials Project"]}, "opposite_growth": {"chemical_potentials_from_elements_at_0_K_eV": {"Ti": -7.92}, "in_equilibrium_with": ["O₂ gas at 1000 K and 1 bar", "solid Mg₂P₂O₇ from the Materials Project", "solid MgTi₄(PO₄)₆ from the Materials Project"], "adds_to_formation_energy_eV": 4.89}, "unpaired_electrons": {"+4": 0, "+3": 1, "+2": 0}, "capture_of_a_carrier": {"charge_before": 3, "captures": "electron", "zero_phonon_line_eV": 2.57, "relaxation_energy_eV": 0.7, "mean_phonon_energy_meV": 80, "huang_rhys_factor": null, "classical_barrier_to_nonradiative_capture_eV": null, "emission_peak_if_radiative_eV": 1.87, "emission_width_at_300_K_eV": 0.58}}, "structure": {"cell": {"a": 7.36, "b": 7.404, "c": 7.323, "beta": 119.47}, "sites": [["Mg", "2a", 0, 0, 0], ["Ti", "4e", 0.2665, 0.2225, 0.793], ["P", "4e", 0.2444, 0.6216, 0.9947], ["O", "4e", 0.0593, 0.7481, 0.4134], ["O", "4e", 0.2139, 0.0034, 0.3136], ["O", "4e", 0.2313, 0.1607, 1.0015], ["O", "4e", 0.2592, 0.5083, 0.1768], ["O", "4e", 0.443, 0.7336, 0.0716]], "relaxed_in": "r²SCAN", "starting_structure": "a calculated one from the Materials Project"}, "ground_state": {"method": "r²SCAN", "program": "our DFT code", "energy_above_hull_meV_per_atom": 0, "magnetic_order": "none"}, "notes_on_the_results": {"notes": ["Aligned by the mean electrostatic potential, HSE06's valence-band top lies 0.77 eV below r²SCAN's, and its conduction-band bottom 0.62 eV above r²SCAN's, whose gap is 3.67 eV with the supercell's settings. Unless it is said below, a deep level stays put while those edges move, so its depth changes by that edge's shift.", "The formation energies and levels are from single points in our DFT code with r²SCAN, at the same k-point, on the structures that VASP relaxed: the perfect cell's and the defect's at charges of +4, +3 and +2. The elements' energies are our DFT code's too, as the chemical potentials are. The structures, the spins, the orbitals that decide which states count, the band masses and the relaxation that follows a capture are VASP's. So are r²SCAN's own gap and band edges above, and the energy by which the perfect crystal traps a carrier, which therefore compares only roughly with the energies here.", "The level (+2/+1) isn't settled: at a charge of +1, its electron might trap itself in so polar a crystal, and no distortion that would trap it was calculated. It isn't known whether the defect can turn negative.", "At a charge of +4, it has 6 O at 1.84 to 2.04 Å. At a charge of +3, with one unpaired electron and 55% of the atoms' spin on one Ti, it has 6 O at 1.95 to 2.05 Å. At a charge of +2, it has 6 O at 2.05 Å.", "From its element at 0 K, whatever else that would form, it costs 3.03 eV less.", "At a charge of +3 the defect can capture an electron from the conduction-band bottom, which frees 2.57 eV. The atoms then move, by 1.4 amu^½ Å in mass-weighted distance, and give 0.70 eV to phonons, so the emission peaks at 1.87 eV. Of that relaxation, 0.23 eV is the correction for the cell's size, mostly for the ions' polarisation beyond it. The motion and its forces are only those within the cell. By the forces that set off that motion, the phonons' mean energy is 80 meV. That makes the band 0.56 eV wide at half its height in the cold, and 0.58 eV at 300 K. The classical barrier to capture and the Huang–Rhys factor are too sensitive to the small forces that were left on the initial structure to be given. Any error in HSE06's gap passes into these energies. Stiff modes rule the phonons' mean energy, so a Huang–Rhys factor made from it would be a lower bound. This isn't the light of a transition within Ti's own d or f shells, which wasn't calculated. The electron is taken from its band's edge, though by this method it first traps itself in this crystal, by 0.78 eV, which would lower the zero-phonon line by as much. In our tests in GaN, this method's emission peaks were 0.15 to 0.9 eV too low.", "These further numbers aren't settled. With a calculated band mass of 3.6 free-electron masses, a hydrogen-like model would bind the electron at a charge of +1 by roughly 1.7 eV, though it doesn't hold for so tight an orbit.", "Whether a charge more negative than +1 is stable isn't known, since that turns on an energy that this method can't give.", "These numbers aren't settled, and are only for information. With the Fermi level at the valence-band top, the formation energy came out at −1.44 eV or less at a charge of +1 and 3.41 eV or less at 0. A bound isn't a run's energy, but that of the next charge with a weakly bound carrier added.", "O₂ is taken as no richer than at 1000 K and 1 bar, and all else is at 0 K. With the Fermi level less than 3.13 eV above the valence-band top its energy is below zero, so it would form until it had pushed the Fermi level back.", "The size correction reaches 2.7 eV, so the energy at a charge of +4 and +3 is less sure. Each charge's spin was chosen at a k-point that splits degenerate levels, and in PBEsol unless another came close there, so a higher one may be the true one. Only its likeliest places were calculated, so a lower one may have been missed. Only the nearest neighbours are listed, so longer bonds may be left out. In such a compound of Ti, HSE06's gap may be too wide as well as too narrow, and the levels' depths err with it. The edges' error also passes into the formation energies of charged states, and of those with a shallow or localised carrier."]}, "run_times": {"this_property": ["Our DFT code, r²SCAN single point, 5 runs: from 15 s (30 atoms, 36 k-points) to 63 s (91 atoms, 1 k-point, spin-polarised, charged cell) on 4 vCPUs, summing to 3.6 min.", "Our DFT code, HSE06 single point with band energies (30 atoms, 20 k-points, bands at 3 k-points): 1.8 min on 16 vCPUs (AMD EPYC).", "Our DFT code, r²SCAN single point with band energies (30 atoms, 64 k-points, bands at 4 k-points): 7 s on 16 vCPUs (AMD EPYC).", "Our DFT code, r²SCAN DFPT Γ-point phonons, permittivity and Born charges with their ground state (30 atoms, 36 k-points, further k-points of its own for the field's response): 82 s on 16 vCPUs (AMD EPYC).", "pydefect, finite-size charge corrections, 14 runs: 2 s each on 4 vCPUs (AMD EPYC), summing to 28 s.", "Its runs, timed or not, include those on the perfect crystal, and any on an element, but not those behind its hull of competing phases."]}}